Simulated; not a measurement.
{"formula": "Tl2CrHf2S6", "space_group": "C2/m", "property": "electric field gradients and quadrupole couplings", "method": {"name": "r²SCAN", "program": "dft", "known_error": "In our tests on 74 crystals, none a known magnet or with a U, 83 quadrupole couplings lay typically 10% from the measured ones, but small ones can be far off, and in four salts with nearly degenerate d orbitals Fe's Mössbauer splittings were mostly 1.6 to 3 times too large."}, "notes": ["The gradients are for atoms at rest. Vzz is the tensor's principal value of largest size. A coupling is the size of eQVzz/h, for the isotope's tabulated quadrupole moment Q (Stone, IAEA, INDC(NDS)-0833, 2021). A site's number counts its element's sites in the structure's order.", "Spin–orbit coupling is left out, which can move the gradients at and beside Tl and Hf. In our tests it moved some heavy elements' by next to nothing, and Bi's in Bi₂Se₃ by over half.", "We haven't compared a gradient at Tl with measurement, so the known error doesn't cover it.", "The gradients are those of the magnetic state, whose order, uneven filling of the orbitals or slight distortion can give a site a gradient or an asymmetry that the structure's symmetry forbids. Where it makes a site's atoms differ, the largest is given. An NQR line leaves out the hyperfine field of that order, which would split it.", "The remaining notes are on the crystal's structure and ground state.", "r²SCAN can choose the wrong magnetic order, or give one to a crystal that really has none."], "caution": "The crystal's structure or ground state is in some doubt; see the notes after the results.", "structure": {"cell": {"a": 6.341, "b": 11.067, "c": 7.908, "beta": 105.03}, "sites": [["Tl", "4g", 0, 0.1638, 0], ["Cr", "2c", 0, 0, 0.5], ["Hf", "4h", 0, 0.3301, 0.5], ["S", "4i", 0.2675, 0, 0.3224], ["S", "8j", 0.2348, 0.1689, 0.6904]], "relaxed_in": "r²SCAN", "starting_structure": "a calculated one from the Alexandria database"}, "values": {"sites": {"Tl": {"Vzz_1e21_V_per_m2": -10.2, "asymmetry": 0.2}, "Cr": {"Vzz_1e21_V_per_m2": 6.57, "asymmetry": 0.24, "isotope": "53Cr", "quadrupole_coupling_size_MHz": 23.8, "highest_NQR_line_MHz": 12.0}, "Hf": {"Vzz_1e21_V_per_m2": -3.45, "asymmetry": 0.64, "isotope": "177Hf", "quadrupole_coupling_size_MHz": 281, "highest_NQR_line_MHz": 57.6}, "S1": {"Vzz_1e21_V_per_m2": 1.53, "asymmetry": 0.74, "Vzz_axis": "at 16° to its shortest bond (to Cr)", "isotope": "33S", "quadrupole_coupling_size_MHz": 2.56, "highest_NQR_line_MHz": 1.39}, "S2": {"Vzz_1e21_V_per_m2": 2.29, "asymmetry": 0.52, "Vzz_axis": "towards a neighbouring Cr", "isotope": "33S", "quadrupole_coupling_size_MHz": 3.85, "highest_NQR_line_MHz": 2.01}}}, "ground_state": {"method": "r²SCAN", "program": "dft", "energy_above_hull_meV_per_atom": 12, "magnetic_order": "antiferromagnetic"}, "notes_on_the_results": {"notes": ["By Löwdin's projections, S1's p orbital along the axis of Vzz holds 1.57 electrons, and the two across it 1.58 each on average; S2's p orbital along the axis of Vzz holds 1.56 electrons, and the two across it 1.58 each on average. These counts move charge from anions to cations, so they compare only between sites with like neighbours, and to about 0.03 electron. In our tests an imbalance of under 0.2 electron followed the gradient poorly.", "The remaining notes are on the crystal's structure and ground state.", "Calculated moments can open a gap as narrow as this crystal's in one that is really a metal, as r²SCAN's do in TaSe₂, though a real gap may also be wider."]}, "run_times": {"this_property": ["r²SCAN single point with electric field gradients (22 atoms, 180 k-points, spin-polarised): 3.0 min on 16 vCPUs (Intel Xeon).", "r²SCAN single point (22 atoms, 180 k-points, spin-polarised): 3.1 min on 16 vCPUs (Intel Xeon).", "Together these used 98 vCPU-minutes."]}}